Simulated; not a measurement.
{"formula": "SrMgNiF6", "space_group": "P-31c", "property": "magnetic ordering temperature, exchange couplings and magnons", "method": {"name": "r²SCAN+U (U = 2.4 eV on Ni) fit to collinear orders' energies, with a classical Monte Carlo", "program": "The DFT code and UppASD 6.0.2", "known_error": "On oxides and fluorides with a U it was mostly too low, and came within a quarter of the measured ordering temperature for 7 of 9 in our first test but only 1 of 11 in a second, where it gave 0.1 to 2 times the measured one, and it was far too high for a ferromagnetic iodide."}, "notes": ["These values belong to the calculated collinear order, which may well not be the real one, and another order would have others.", "The couplings are from the energies of collinear orders, with the relaxed crystal held. 10 runs were made, in cells of up to 36 atoms. The k-meshes have 24 to 48 points.", "The remaining notes are on the crystal's structure and ground state.", "In our tests on five chlorides and bromides, the gap in r²SCAN with a U was up to 1.5 eV too narrow. We have tested no fluoride, whose gap may be several eV too narrow.", "r²SCAN+U can choose the wrong magnetic order, or give one to a crystal that really has none."], "caution": "The crystal's structure or ground state is in some doubt; see the notes after the results.", "values": {"curie_temperature_K": null}, "structure": {"cell": {"a": 5.235, "c": 10.438}, "sites": [["Sr", "2b", 0, 0, 0], ["Mg", "2c", "1/3", "2/3", 0.25], ["Ni", "2d", "2/3", "1/3", 0.25], ["F", "12i", 0.0034, 0.3673, 0.1447]], "relaxed_in": "r²SCAN+U (U = 2.4 eV on Ni)", "starting_structure": "a calculated one from the Alexandria database"}, "ground_state": {"method": "r²SCAN+U", "program": "dft", "energy_above_hull_meV_per_atom": 18, "magnetic_order": "ferromagnetic", "kind_of_order_is_decided_in_this_method": false}, "notes_on_the_results": {"notes": ["They are fitted to E = −Σ J e·e over pairs of unit vectors, so a positive J favours parallel spins. There are 3 couplings, out to 8.0 Å, which take in those of longer bonds. The fit misses the energies by 0.00 meV per spin, where those energies span 0.04 meV per spin. The spins are Ni 2.0 μB, by the orders' net moments.", "No coupling reaches 0.01 meV, so its spins are as good as free, and there are no values.", "The remaining notes are on the crystal's structure and ground state.", "The magnetic order is undecided, since the lowest states are too close to rank with confidence."]}, "run_times": {"this_property": ["r²SCAN+U single point, 2 runs (18 atoms, 48 k-points, spin-polarised): 11 to 15 s each on 4 vCPUs (AMD EPYC).", "r²SCAN+U single point, 8 runs (36 atoms, spin-polarised): from 10 s (48 k-points) to 16 s (24 k-points) on 16 vCPUs, summing to 1.8 min.", "Together these used 30 vCPU-minutes."]}}